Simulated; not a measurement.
{"series": "Ions by the loss of Br from AlBrₙ, in the gas", "what_changes": "the number of Br ligands, n", "about": "These values are gathered from the members' own records, and the series may have further members that aren't given here. A pair of members is compared in the methods that have both. The methods disagree on it if two put it in opposite orders, each by more than any stated margin, and it's otherwise too close to tell if one is within that margin. Signs are counted likewise. A percentage is null where the mean size is within the margin. Agreement between methods doesn't show that they're right.", "quantities": [{"quantity": "the threshold at 0 K of dissociative attachment, with the electron on what is lost, in eV", "methods_and_checks": ["A threshold is the least energy that an electron has to bring for the parts at rest, with no barrier or resonance calculated, and a negative one means that the step gives out energy. Single points in PySCF, in a triple-zeta basis with diffuse functions (quadruple zeta for CCSD(T)), on ωB97X-D3(BJ) structures, with a shared spin–orbit shift and, unless the value is vertical, zero-point energy. A member may never have been made. Each ion has the lowest form that any start reached. Other isomers weren't searched for, and may lie lower. Thresholds of attachment aren't checked against measurements."], "members": [{"member": "e⁻ + AlBr → Al + Br⁻", "ωB97M-V": 1.3, "PBE0-D3(BJ)": 1.19, "r²SCAN-D4": 1.17, "B2GP-PLYP-D3(BJ)": 1.25, "CCSD(T)": 1.2}, {"member": "e⁻ + AlBr2 → AlBr + Br⁻", "ωB97M-V": -1.1, "PBE0-D3(BJ)": -0.77, "r²SCAN-D4": -0.61, "B2GP-PLYP-D3(BJ)": -0.87, "CCSD(T)": -0.96}, {"member": "e⁻ + AlBr3 → AlBr2 + Br⁻", "ωB97M-V": 0.93, "PBE0-D3(BJ)": 0.82, "r²SCAN-D4": 0.8, "B2GP-PLYP-D3(BJ)": 0.91, "CCSD(T)": 0.93}], "agreement": {"margin": 0.05, "all methods": {"on_each_member's_sign": {"agree": 3, "disagree": 0}, "on_each_pair's_order": {"agree": 3, "disagree": 0}}, "PBE0-D3(BJ) against ωB97M-V": {"on_each_member's_sign": {"agree": 3, "disagree": 0}, "on_each_pair's_order": {"agree": 3, "disagree": 0}, "mean_difference": 0.0367, "mean_absolute_difference_as_percent_of_the_mean_size": 16.5, "mean_absolute_difference_in_changes_between_members_as_percent_of_their_mean_size": 18.3}, "r²SCAN-D4 against ωB97M-V": {"on_each_member's_sign": {"agree": 3, "disagree": 0}, "on_each_pair's_order": {"agree": 3, "disagree": 0}, "mean_difference": 0.0767, "mean_absolute_difference_as_percent_of_the_mean_size": 22.5, "mean_absolute_difference_in_changes_between_members_as_percent_of_their_mean_size": 25.8}, "B2GP-PLYP-D3(BJ) against ωB97M-V": {"on_each_member's_sign": {"agree": 3, "disagree": 0}, "on_each_pair's_order": {"agree": 3, "disagree": 0}, "mean_difference": 0.0533, "mean_absolute_difference_as_percent_of_the_mean_size": 9.0, "mean_absolute_difference_in_changes_between_members_as_percent_of_their_mean_size": 11.7}, "CCSD(T) against ωB97M-V": {"on_each_member's_sign": {"agree": 3, "disagree": 0}, "on_each_pair's_order": {"agree": 3, "disagree": 0}, "mean_difference": 0.0133, "mean_absolute_difference_as_percent_of_the_mean_size": 7.2, "mean_absolute_difference_in_changes_between_members_as_percent_of_their_mean_size": 10.0}}}, {"quantity": "the threshold at 0 K of dissociative ionisation, in eV", "methods_and_checks": ["A threshold is the least energy that an electron has to bring for the parts at rest, with no barrier or resonance calculated, and a negative one means that the step gives out energy. Single points in PySCF, in a triple-zeta basis with diffuse functions (quadruple zeta for CCSD(T)), on ωB97X-D3(BJ) structures, with a shared spin–orbit shift and, unless the value is vertical, zero-point energy. A member may never have been made. Each ion has the lowest form that any start reached. Other isomers weren't searched for, and may lie lower. The check that follows covers only the members that are marked as within it. On 16 measured thresholds of dissociative ionisation (of halomethanes, three hydrides and three carbonyls), ωB97M-V is off by a mean of 0.25 eV (2.1%), which passes the limit of 3% that was set beforehand, as do its trends."], "members": [{"member": "e⁻ + AlBr → Al⁺ + Br + 2 e⁻", "ωB97M-V": 10.19, "PBE0-D3(BJ)": 10.53, "r²SCAN-D4": 10.65, "B2GP-PLYP-D3(BJ)": 10.36, "CCSD(T)": 10.43}, {"member": "e⁻ + AlBr2 → AlBr⁺ + Br + 2 e⁻", "ωB97M-V": 11.23, "PBE0-D3(BJ)": 11.44, "r²SCAN-D4": 11.52, "B2GP-PLYP-D3(BJ)": 11.31, "CCSD(T)": 11.36}, {"member": "e⁻ + AlBr3 → AlBr2⁺ + Br + 2 e⁻", "ωB97M-V": 11.65, "PBE0-D3(BJ)": 11.74, "r²SCAN-D4": 11.81, "B2GP-PLYP-D3(BJ)": 11.67, "CCSD(T)": 11.74}], "agreement": {"margin": 0.05, "all methods": {"on_each_member's_sign": {"agree": 3, "disagree": 0}, "on_each_pair's_order": {"agree": 3, "disagree": 0}}, "PBE0-D3(BJ) against ωB97M-V": {"on_each_member's_sign": {"agree": 3, "disagree": 0}, "on_each_pair's_order": {"agree": 3, "disagree": 0}, "mean_difference": 0.213, "mean_absolute_difference_as_percent_of_the_mean_size": 1.9, "mean_absolute_difference_in_changes_between_members_as_percent_of_their_mean_size": 17.1}, "r²SCAN-D4 against ωB97M-V": {"on_each_member's_sign": {"agree": 3, "disagree": 0}, "on_each_pair's_order": {"agree": 3, "disagree": 0}, "mean_difference": 0.303, "mean_absolute_difference_as_percent_of_the_mean_size": 2.8, "mean_absolute_difference_in_changes_between_members_as_percent_of_their_mean_size": 20.5}, "B2GP-PLYP-D3(BJ) against ωB97M-V": {"on_each_member's_sign": {"agree": 3, "disagree": 0}, "on_each_pair's_order": {"agree": 3, "disagree": 0}, "mean_difference": 0.09, "mean_absolute_difference_as_percent_of_the_mean_size": 0.8, "mean_absolute_difference_in_changes_between_members_as_percent_of_their_mean_size": 10.3}, "CCSD(T) against ωB97M-V": {"on_each_member's_sign": {"agree": 3, "disagree": 0}, "on_each_pair's_order": {"agree": 3, "disagree": 0}, "mean_difference": 0.153, "mean_absolute_difference_as_percent_of_the_mean_size": 1.4, "mean_absolute_difference_in_changes_between_members_as_percent_of_their_mean_size": 10.3}}}, {"quantity": "the threshold at 0 K of dissociative attachment, with the electron on what remains, in eV", "methods_and_checks": ["A threshold is the least energy that an electron has to bring for the parts at rest, with no barrier or resonance calculated, and a negative one means that the step gives out energy. Single points in PySCF, in a triple-zeta basis with diffuse functions (quadruple zeta for CCSD(T)), on ωB97X-D3(BJ) structures, with a shared spin–orbit shift and, unless the value is vertical, zero-point energy. A member may never have been made. Each ion has the lowest form that any start reached. Other isomers weren't searched for, and may lie lower. Thresholds of attachment aren't checked against measurements."], "members": [{"member": "e⁻ + AlBr → Al⁻ + Br", "ωB97M-V": 4.21, "PBE0-D3(BJ)": 3.94, "r²SCAN-D4": 3.91, "B2GP-PLYP-D3(BJ)": 4.18, "CCSD(T)": 4.03}, {"member": "e⁻ + AlBr2 → AlBr⁻ + Br", "ωB97M-V": 2.0, "PBE0-D3(BJ)": 2.1, "r²SCAN-D4": 2.27, "B2GP-PLYP-D3(BJ)": 2.14, "CCSD(T)": 2.02}, {"member": "e⁻ + AlBr3 → AlBr2⁻ + Br", "ωB97M-V": 1.59, "PBE0-D3(BJ)": 1.71, "r²SCAN-D4": 1.89, "B2GP-PLYP-D3(BJ)": 1.74, "CCSD(T)": 1.69}], "agreement": {"margin": 0.05, "all methods": {"on_each_member's_sign": {"agree": 3, "disagree": 0}, "on_each_pair's_order": {"agree": 3, "disagree": 0}}, "PBE0-D3(BJ) against ωB97M-V": {"on_each_member's_sign": {"agree": 3, "disagree": 0}, "on_each_pair's_order": {"agree": 3, "disagree": 0}, "mean_difference": -0.0167, "mean_absolute_difference_as_percent_of_the_mean_size": 6.3, "mean_absolute_difference_in_changes_between_members_as_percent_of_their_mean_size": 14.9}, "r²SCAN-D4 against ωB97M-V": {"on_each_member's_sign": {"agree": 3, "disagree": 0}, "on_each_pair's_order": {"agree": 3, "disagree": 0}, "mean_difference": 0.09, "mean_absolute_difference_as_percent_of_the_mean_size": 11.2, "mean_absolute_difference_in_changes_between_members_as_percent_of_their_mean_size": 22.9}, "B2GP-PLYP-D3(BJ) against ωB97M-V": {"on_each_member's_sign": {"agree": 3, "disagree": 0}, "on_each_pair's_order": {"agree": 3, "disagree": 0}, "mean_difference": 0.0867, "mean_absolute_difference_as_percent_of_the_mean_size": 4.1, "mean_absolute_difference_in_changes_between_members_as_percent_of_their_mean_size": 6.9}, "CCSD(T) against ωB97M-V": {"on_each_member's_sign": {"agree": 3, "disagree": 0}, "on_each_pair's_order": {"agree": 3, "disagree": 0}, "mean_difference": -0.02, "mean_absolute_difference_as_percent_of_the_mean_size": 3.8, "mean_absolute_difference_in_changes_between_members_as_percent_of_their_mean_size": 10.7}}}]}